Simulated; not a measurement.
{"step": "Mo(N(CH3)2)4* → Mo(CH3NCH2)(N(CH3)2)3* + H*", "covered_by": "N(CH3)2*, 6 in the cell, or 3.4 a nm²", "face": "Mo(110)", "about": "Part of a network of reactions for the thermal atomic layer deposition of Mo on itself. The slab was cut from the crystal at rev-vdW-DF2's lattice (a = 3.149 Å), and is 6.7 Å thick, with its lowest 50% of atoms held. In rev-vdW-DF2's tests of this slab with Cl, CO and an adatom, a finer k-mesh than the energies' moved an energy of adsorption by up to 0.03 eV (1.5%), a wider cell (where the site was the same) by 0.02 eV (0.8%), and more held layers by 0.02 eV (0.9%), where the percentages are of those energies' mean size. ", "method": "Plane-wave PAW DFT in our DFT code. rev-vdW-DF2 made the structures and vibrations, from starts that learned potentials proposed, and r²SCAN+rVV10, optB88-vdW and RPBE are single points on those structures. optB88-vdW is close kin to rev-vdW-DF2, so their agreement shows little. RPBE has no dispersion, so it binds large fragments too weakly, to the slab and to each other. A star marks what is adsorbed. Energies are electronic, with no zero-point energy unless they say so. PET-MAD ran with D3 dispersion. The slab is Mo100, with its lowest 50 atoms held, in a cell of 1.75 nm² by 25 Å, with a dipole correction. Its k-mesh is 2×2 shifted for structures and 3×3 for energies, which are extrapolated from a Gaussian smearing of 0.2 eV. Each energy had a search for lower electronic states. rev-vdW-DF2's also tested for a magnet, and the other methods have spin only where it found one. In a bond or a structure the slab's atoms are marked (s) and the layer's (l), and z is from the slab's highest atom under the layer alone. Atoms count as bonded within 1.22 times the sum of their covalent radii plus 0.1 Å, and hollows of different stacking aren't told apart. Wavenumbers are with the slab held still, so by the reduced mass the stretch of a bond to one of its atoms is too low, by up to about half where that atom is much the lighter. The layer is held still too, so the stretch of a heavy atom's bond to one of its light atoms can be several times too low. The layer's copies are spectators, and whatever the equation names is added to them. Every structure has that same count, which stay whole on the slab but are arranged anew, and its energy is taken against the layer alone, as its own search arranged it, which needn't be the lowest way. What is added can squeeze the spectators into the rest of a small cell, which can cost more than on a wide face at this coverage. Only a metal atom that is added, bare or in a complex, may bond to spectators, and not if one of its ligands is their like. Any other bond to one counts as another species, and so as another step. Whether such a layer would form, or last at a process's temperature, isn't tested here. Each reactant and product is at its lowest found, in a cell of its own with the whole layer. But Mo(N(CH3)2)4* was sought by landing the free molecule, so a lower form may lie behind a barrier. A path may pass through such a form, and the values still count from the given one.", "the_layer_alone_in_rev-vdW-DF2": {"copies_by_their_bonds": {"N to 2 Mo": 4, "H to 1 Mo; N to 2 Mo": 2}}, "search": "The learned potential PET-MAD began 18 scans and 40 guesses with the bonds half made, tried tops in 112 further arrangements of the spectators, and refined the lowest. DFT tried 2 of its lowest paths, and a lower one may exist. Moves between sites, of the spectators too, are taken to be faster than the step.", "known_errors": ["Against 15 barriers of small molecules on Ru, Rh, Ir and NiAl, derived from measurements (three are those of functionals that match molecular beams, one of them RPBE), the mean absolute error was 0.41 eV (46% of the mean size) in rev-vdW-DF2, 0.50 (55%) in r²SCAN+rVV10, 0.35 (39%) in optB88-vdW and 0.16 (18%) in RPBE. On average rev-vdW-DF2 put the 7 from the gas 0.56 eV (77%) too low, the 5 splittings on the surface 0.29 eV (31%) too low and the 3 recombinations 0.28 eV (22%) too high. In rev-vdW-DF2, 29 differences between them of over 0.2 eV (0.87 on average) were 58% off, and 86% had the right sign. So rev-vdW-DF2 missed our pass mark (0.2 eV and 25%, with differences under 50% off and 85% right in sign). RPBE met it. Trends between faces are barely tested. No measured case had a halogen, a precursor or a large ligand, or was on Mo or a silicide.", "In all 26 whole reactions that were checked against tabulated enthalpies (of metal halides, carbonyls and RuO₄), all four methods put the way from the gaseous precursor to the film too far uphill, by a mean 1.6 to 1.9 eV a molecule (47% to 57% of the mean size). Their spread doesn't show this error, and how it's shared among the steps is unknown.", "That check is of clean faces. Among spectators only two values were checked, water's binding among O on Ru and CO's barrier to burning among O on Rh (with 0.44 of a layer, against the measured 0.5), and the mean absolute error was 0.18 eV (20% of the mean size) in rev-vdW-DF2, 0.33 (37%) in r²SCAN+rVV10, 0.18 (21%) in optB88-vdW and 0.27 (30%) in RPBE. These are too few for a pass.", "A lower arrangement may exist. A fragment that is no step's reactant has seldom had such a start.", "Of 161 random states and tops on covered faces, a search twice as long from another seed found one lower by over 0.1 eV for 29 (18%), by 1.12 eV at most, and only a higher one for 25. It found one for 1 of the 2 that had none.", "In 14 random cases with no spin in the narrower cells, VASP's r²SCAN+rVV10 gave the saddles' heights over their two ends within 0.008 eV of this program's on average (1.0% of their mean size), and 0.04 eV at worst."], "outcome": "The top is a saddle that was converged on DFT's forces, with a negative curvature along its mode. DFT relaxations from its two sides gave the structures before and after it. Those could stop at 0.05 eV/Å, so either may be a shelf and no true minimum.", "top_above_the_reactants_eV": {"covered": {"rev-vdW-DF2": 0.22, "r²SCAN+rVV10": 0.27, "optB88-vdW": 0.29, "RPBE": 0.27, "range": "0.07 eV, 27% of their mean size (0.07 eV without RPBE)"}, "clean": {"rev-vdW-DF2": 0.39, "r²SCAN+rVV10": 0.44, "optB88-vdW": 0.45, "RPBE": 0.21}}, "top_above_the_free_molecule_eV": {"covered": {"rev-vdW-DF2": -0.64, "r²SCAN+rVV10": -1.0, "optB88-vdW": -0.63, "RPBE": 4.35, "range": "5.35 eV, 323% of their mean size (0.37 eV without RPBE)", "signs": "differ, but only by RPBE's"}, "clean": {"rev-vdW-DF2": -3.62, "r²SCAN+rVV10": -3.97, "optB88-vdW": -3.53, "RPBE": -0.26}}, "rise_of_the_top_from_the_clean_face_eV": {"rev-vdW-DF2": 2.97, "r²SCAN+rVV10": 2.96, "optB88-vdW": 2.9, "RPBE": 4.61, "range": "1.71 eV, 51% of their mean size (0.07 eV without RPBE)", "signs": "agree"}, "entrance": "PET-MAD pressed the molecule through the layer onto the slab and lifted it off in several ways, and DFT relaxed only the highest point of the lowest one or two, with the height of its centre held and springs that keep its bonds from stretching far, which can raise it. A point whose layer then moved by over 0.8 Å is passed over, so the easiest way in may be lower. It lay 5.4 Å from the slab, and at 0.66 eV against the free molecule in rev-vdW-DF2. It was still 1.5 Å above the layer there, so that energy probably comes from bending the molecule or rearranging the layer, which weren't told apart. It may be a real cost of getting ready to bind, or may be the search's. The layer moved by up to 0.4 Å in that relaxation, so a point further in may lie higher.", "rates": {"about": "By transition-state theory, at kT/h over the highest in free energy of the top and the two sides, with no tunnelling, diffusion or count of equivalent paths. Where two fragments meet, a constant is per site, and is to be multiplied by both coverages. The adsorbate's atoms vibrate harmonically on a rigid slab, with imaginary modes and those under 50 cm⁻¹ raised to that, which understates the entropy of what is loosely bound. They leave out the layer's own vibrations and the entropy of its arrangements. The products apart have no energy here, so no rise to them is counted.", "°C": [200, 300, 400], "forward": {"rev-vdW-DF2_zero_point_change_to_the_top_eV": -0.14, "rev-vdW-DF2_prefactor_over_the_top_at_300_°C_per_s": "7.1e+12", "log10_rate_constant_per_s": {"rev-vdW-DF2": [11.9, 12.2, 12.3], "r²SCAN+rVV10": [11.5, 11.8, 12.0], "optB88-vdW": [11.3, 11.6, 11.8], "RPBE": [11.5, 11.8, 12.0], "range": [0.6, 0.6, 0.5], "range_without_RPBE": [0.6, 0.6, 0.5]}}, "from_the_gas": {"about": "Of an ideal gas that is trapped at every collision, and then either leaves or takes this step, on 15 sites a nm². It assumes a free way to where the path begins, which may be a ready hole in the layer, so the real chance may be orders of magnitude lower.", "collisions_per_site_and_s_at_10_Pa": [4900.0, 4400.0, 4100.0], "log10_chance_per_collision_if_the_way_in_is_free": {"rev-vdW-DF2": [-2.7, -4.1, -5.0], "r²SCAN+rVV10": [0.0, -1.0, -2.3], "optB88-vdW": [-2.9, -4.2, -5.1], "RPBE": [-55.9, -48.0, -42.4], "range": [55.9, 47.0, 40.1], "range_without_RPBE": [2.9, 3.2, 2.8]}}}, "in_rev-vdW-DF2": {"apart": {"Mo(N(CH3)2)4*": "Mo to 4 Mo; N to 1 Mo (×3)"}, "along_the_path": {"before": {"eV_against_the_top_on_the_structures_mesh": -0.23, "parting_C20–H21_Å": 1.14, "bonded": "Mo to 4 Mo; N to 1 Mo (×3)"}, "top": {"eV_against_the_top_on_the_structures_mesh": 0.0, "parting_C20–H21_Å": 1.48, "bonded": "Mo to 4 Mo; N to 1 Mo (×3); H to 1 Mo"}, "after": {"eV_against_the_top_on_the_structures_mesh": -0.34, "parting_C20–H21_Å": 2.17, "bonded": "Mo to 4 Mo; N to 1 Mo (×3); H to 1 Mo (×2)"}}, "at_the_top": {"bonds_to_the_slab_Å": {"Mo1–Mo(s)": [2.71, 2.71, 2.94, 3.07], "N6–Mo(s)": [2.21], "N15–Mo(s)": [2.19], "H21–Mo(s)": [2.1], "N24–Mo(s)": [2.21]}, "own_bonds_Å": {"Mo1–N6": 2.27, "C2–N6": 1.48, "N6–C7": 1.46, "Mo1–N15": 2.19, "C11–N15": 1.46, "N15–C16": 1.45, "Mo1–C20": 2.25, "Mo1–H21": 1.85, "Mo1–N24": 2.17, "C20–N24": 1.42, "N24–C25": 1.46, "Mo1–N33": 2.11, "C29–N33": 1.44, "N33–C34": 1.45}, "bader_charge_e": -1.15, "bader_charges_e": {"Mo1": 1.23, "C2": 0.32, "N6": -1.08, "C7": 0.24, "C11": 0.27, "N15": -1.09, "C16": 0.26, "C20": 0.22, "N24": -1.12, "C25": 0.34, "C29": 0.36, "N33": -1.04, "C34": 0.34}, "work_function_eV": {"the_layer_alone": 3.29, "with_it": 3.18}, "wavenumbers_cm-1": "864i 67 73 98 107 121 139 156 164 169 176 187 196 204 208 227 240 244 250 262 267 282 284 299 303 318 333 337 339 360 370 397 428 463 500 506 511 538 554 678 907 920 928 935 945 995 1006 1030 1041 1048 1051 1060 1084 1085 1091 1100 1110 1130 1137 1142 1156 1159 1168 1197 1203 1332 1334 1357 1368 1373 1379 1382 1386 1398 1402 1406 1418 1420 1423 1429 1433 1436 1443 1447 1452 1466 1479 1602 2616 2743 2772 2785 2786 2787 2793 2794 2797 2806 2818 2866 2868 2896 2903 2908 2946 2949 2958 3003 3075 3085 3111", "to_the_nearest_spectators_Å": ["H23–H(l) 1.81", "H28–H(l) 1.97", "H17–H(l) 2.16"], "structure_Å": "Mo1 0.00 0.00 2.12; C2 -2.55 1.68 3.23; H3 -3.05 0.72 3.26; H4 -3.32 2.46 3.05; H5 -2.12 1.86 4.24; N6 -1.49 1.72 2.21; C7 -0.74 2.96 2.41; H8 0.30 2.86 2.01; H9 -1.22 3.84 1.90; H10 -0.65 3.24 3.47; C11 -0.96 -2.98 2.49; H12 -0.83 -3.13 3.58; H13 0.04 -3.16 2.03; H14 -1.67 -3.77 2.15; N15 -1.44 -1.65 2.12; C16 -2.84 -1.54 2.49; H17 -3.27 -0.62 2.03; H18 -3.02 -1.47 3.58; H19 -3.42 -2.42 2.12; C20 2.19 0.20 2.58; H21 1.38 1.21 1.87; H22 2.37 0.40 3.65; H23 3.04 0.59 1.98; N24 1.85 -1.13 2.25; C25 2.18 -2.07 3.33; H26 2.05 -1.58 4.31; H27 3.22 -2.41 3.23; H28 1.52 -2.94 3.30; C29 -0.74 -0.81 5.16; H30 -1.22 -1.66 4.66; H31 -1.53 -0.30 5.75; H32 -0.02 -1.23 5.90; N33 -0.10 0.08 4.23; C34 0.46 1.18 4.99; H35 -0.32 1.72 5.58; H36 1.21 0.83 5.73; H37 0.95 1.92 4.34; Mo(s) 1.65 -1.31 0.06; Mo(s) 0.79 1.27 -0.15; Mo(s) -1.07 -1.31 -0.01; Mo(s) -1.89 1.29 0.08; H(l) 4.07 2.04 2.32; H(l) 2.11 -4.47 2.21; H(l) -5.24 -0.53 2.91"}}, "notes": ["In RPBE the reactant lies above the free molecule at this structure, so barriers and rates from that state mean little there."], "doubts": ["Some of these results are doubtful; see the notes after them."], "notes_on_the_results": {"doubts": ["In rev-vdW-DF2 1 of 4 starts of Mo(N(CH3)2)4* on the clean face didn't stay as they were. The lowest of those became Mo(N(CH3)2)3* + N(CH3)2*, 0.15 eV above the given state, which may be short-lived."]}, "run_times": ["a search for a fragment's layers with the learned potential PET-MAD (217 atoms): 5,768 s on 16 vCPUs (AMD EPYC).", "anneals by molecular dynamics, and relaxations with a learned potential, and not DFT (154 atoms): 103 s on one shared H100.", "relaxations with a learned potential, and not DFT (154 atoms): 1 s on one shared H100.", "rev-vdW-DF2 relaxation of a slab in our DFT code, 4 runs (154 atoms): 235 to 612 s each on 16 vCPUs (AMD EPYC, Intel Xeon).", "rev-vdW-DF2 single point on a slab in our DFT code, with a search for lower electronic states, 2 runs (154 atoms): 176 to 1,616 s each on 16 vCPUs (Intel Xeon).", "a search for a fragment's poses with the learned potential PET-MAD (137 atoms): 849 s on 16 vCPUs (AMD EPYC).", "a search for a step's saddles with the learned potential PET-MAD, 2 runs (137 to 191 atoms): 700 to 2,482 s each on 16 vCPUs (AMD EPYC, Intel Xeon).", "a search for a fragment's poses among spectators with the learned potential PET-MAD (191 atoms): 2,242 s on 16 vCPUs (AMD EPYC).", "rev-vdW-DF2 search for a saddle and its ends in our DFT code, with the learned potential PET-MAD choosing the steps (191 atoms): 2,600 s on 16 vCPUs (Intel Xeon).", "r²SCAN+rVV10 single point on a slab in our DFT code, with a search for lower electronic states, 2 runs (154 to 191 atoms): 329 to 846 s each on 16 vCPUs (AMD EPYC, Intel Xeon).", "optB88-vdW single point on a slab in our DFT code, with a search for lower electronic states, 2 runs (154 to 191 atoms): 191 to 246 s each on 16 vCPUs (Intel Xeon).", "RPBE single point on a slab in our DFT code, with a search for lower electronic states, 2 runs (154 to 191 atoms): 121 to 139 s each on 16 vCPUs (AMD EPYC, Intel Xeon).", "a run of our DFT code that needed more memory (191 atoms): 559 s on 16 vCPUs (Intel Xeon).", "rev-vdW-DF2 single point on a slab in our DFT code, with a search for lower electronic states (191 atoms): 583 s on 32 vCPUs (Intel Xeon).", "rev-vdW-DF2 force constants of an adsorbate by finite differences in our DFT code, 7 runs (191 atoms): 1,322 to 2,948 s each on 16 vCPUs (AMD EPYC, Intel Xeon)."]}